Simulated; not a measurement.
{"formula": "Li3CeU2S6", "space_group": "C2/m", "property": "band gap", "method": {"name": "HSE06, without phonons or spin–orbit coupling", "program": "dft", "known_error": "We have no test on such magnets, and in our tests on four magnetic dioxides of actinides HSE06 missed the measured gap by 0.3 eV on average."}, "notes": ["The least direct gap is taken within one spin.", "HSE06 with spin–orbit coupling isn't set up here for magnets.", "Spin–orbit coupling, which is left out, splits a partly filled f shell, and may change this gap markedly.", "Coordinates of k are in the reciprocal axes of the conventional cell.", "The remaining notes are on the crystal's structure and ground state.", "r²SCAN leaves the 4f electron of trivalent Ce at the Fermi level, which can make an insulator a metal. A partly filled 4f shell has several states in r²SCAN, and a calculation can end in one that is up to 0.1 eV per atom above the lowest.", "A partly filled 5f shell has several states in r²SCAN, and a calculation can end in one that is up to 0.1 eV per atom above the lowest, with another gap and another ranking of the magnetic orders.", "The ground state's moments on uranium are the spins alone, without the orbital moments that spin–orbit coupling brings. The real moments on uranium, and their order, may be quite different, or they may vanish.", "r²SCAN puts the filled 5f levels of uranium too high and the empty ones too low, which can close a gap, and then makes its magnetic order unreliable.", "r²SCAN can give a metal moments that are too large, or that the real one lacks, and can choose the wrong order."], "caution": "The crystal's structure or ground state is in some doubt; see the notes after the results.", "values": {"band_gap_eV": 0.28, "gap_type": "indirect", "valence_top_at": "zone-boundary point k = (0.5, 0.5, 0)", "conduction_bottom_at": "zone-boundary point k = (0.5, 0.5, −0.5)", "least_direct_gap_eV": 0.4, "least_direct_gap_at": "zone-boundary point k = (0.5, 0.5, −0.5)", "band_gap_with_spin_orbit_eV": null}, "structure": {"cell": {"a": 6.936, "b": 12.059, "c": 6.662, "beta": 110.24}, "sites": [["Li", "2a", 0, 0, 0], ["Li", "4g", 0, 0.3296, 0], ["Ce", "2d", 0, 0.5, 0.5], ["U", "4h", 0, 0.1664, 0.5], ["S", "4i", 0.246, 0, 0.7583], ["S", "8j", 0.2451, 0.1699, 0.2436]], "relaxed_in": "r²SCAN", "starting_structure": "a calculated one from the Alexandria database"}, "ground_state": {"method": "r²SCAN", "program": "dft", "energy_above_hull_meV_per_atom": 52, "band_gap_eV": 0.0, "band_gap_with_spin_orbit_eV": 0.0, "magnetic_order": "ferromagnetic", "kind_of_order_is_decided_in_this_method": false}, "notes_on_the_results": {"notes": ["Both edges belong to the majority spin.", "The remaining notes are on the crystal's structure and ground state.", "The magnetic order is undecided, since the lowest states are too close to rank with confidence.", "Spin–orbit coupling takes the ground state's density of states at the Fermi level from 0.12 to 0.17 per eV per atom."]}, "run_times": {"this_property": ["HSE06 single point with band energies, 3 runs (12 atoms, 4×4×4 k-mesh, spin-polarised): from 9.1 min (bands at 6 k-points) to 55 min (bands at 8 k-points) on 16 vCPUs (Intel Xeon), summing to 99 min.", "PBEsol+U single point, 2 runs (12 atoms, 12 k-points, spin-polarised): 14 s to 2.2 min each on 4 vCPUs (Intel Xeon).", "PBEsol+U search for the lowest filling of the orbitals (12 atoms, 12 k-points, spin-polarised, light settings): 82 s on 4 vCPUs (Intel Xeon).", "Together these used 27 vCPU-hours."]}}